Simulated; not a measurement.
{"formula": "C26H22CuN8O12", "space_group": "P-1", "property": "relaxed structure and formation energy", "method": {"name": "r²SCAN+rVV10", "program": "dft", "known_error": "On molecular and organic crystals with hydrogen in our tests, none with a Hubbard U, it put 14 formation energies 0.1 eV per atom below their measured enthalpies, and made volumes 5% too small, on average. Its competing phases and elements may have used any of our builds. Put on one zero, their energies agreed within 0.13 meV per atom in nine of ten, but about one magnetic run in fifty ended in another state."}, "notes": ["The hull is built from a list of measured and predicted phases of these elements, in the same method. Most of those were relaxed by a learned potential and then loosely by DFT, which in a few left the potential's cell as it was.", "In our tests the cohesive energies of 22 transition metals missed by 0.4 eV per atom on average, and a compound carries its elements' errors in proportion.", "The formation energy leaves out zero-point energy, which matters with so much hydrogen, and in our tests those of compounds rich in N–H bonds lay 0.06 to 0.19 eV per atom below their measured enthalpies.", "The cohesive energy is relative to free atoms, and not to free molecules.", "An organic compound can lie far above the hull and still keep, since its bonds change only over high barriers.", "The groups are judged by their atoms' distances, and leave out bonds to metals.", "A label such as C1 counts that element's sites, in the structure's order.", "The formation energy is relative to fcc Cu, graphite, O₂ molecules, N₂ molecules and H₂ molecules.", "Our list of phases has no other structure of this formula, so none was compared.", "Without a U, the gap in r²SCAN+rVV10 of a compound with moments on an open d shell can be several times too narrow.", "r²SCAN+rVV10 can choose the wrong magnetic order, or give one to a crystal that really has none."], "caution": "Some of these results are doubtful; see the notes after them.", "structure": {"cell": {"a": 7.474, "b": 8.799, "c": 11.566, "alpha": 69.51, "beta": 70.78, "gamma": 74.42}, "sites": [["Cu", "1a", 0, 0, 0], ["C", "2i", 0.0372, 0.651, 0.8208], ["C", "2i", 0.0787, 0.6955, 0.9099], ["C", "2i", 0.0651, 0.2641, 0.6922], ["C", "2i", 0.0762, 0.7927, 0.3443], ["C", "2i", 0.0811, 0.0861, 0.1967], ["C", "2i", 0.1954, 0.9185, 0.2385], ["C", "2i", 0.3135, 0.862, 0.124], ["C", "2i", 0.3682, 0.4131, 0.3015], ["C", "2i", 0.3999, 0.2384, 0.3806], ["C", "2i", 0.4149, 0.8196, 0.9375], ["C", "2i", 0.4516, 0.73, 0.583], ["C", "2i", 0.4408, 0.2543, 0.0027], ["C", "2i", 0.4814, 0.5578, 0.6516], ["O", "2i", 0.113, 0.204, 0.7923], ["O", "2i", 0.1385, 0.3872, 0.5987], ["O", "2i", 0.2634, 0.492, 0.2316], ["O", "2i", 0.3179, 0.1196, 0.4041], ["O", "2i", 0.3331, 0.815, 0.5129], ["O", "2i", 0.416, 0.4356, 0.6633], ["N", "2i", -0.0048, 0.1403, 0.1026], ["N", "2i", 0.062, 0.2092, 0.2459], ["N", "2i", 0.2622, 0.8913, 0.0178], ["N", "2i", 0.4936, 0.7766, 0.1135], ["H", "2i", -0.0057, 0.8457, 0.4231], ["H", "2i", 0.0642, 0.5349, 0.8012], ["H", "2i", 0.1299, 0.1997, 0.3124], ["H", "2i", 0.1545, 0.623, 0.9817], ["H", "2i", 0.1723, 0.6841, 0.385], ["H", "2i", 0.2411, 0.4153, 0.6223], ["H", "2i", 0.2971, 0.933, 0.282], ["H", "2i", 0.301, 0.3252, 0.0317], ["H", "2i", 0.3452, 0.9358, 0.4763], ["H", "2i", 0.4099, 0.827, 0.8437], ["H", "2i", 0.4416, 0.2739, 0.8129]], "relaxed_in": "r²SCAN+rVV10", "before_relaxation": {"source": "a measured one from the Crystallography Open Database", "space_group": "P-1", "cell": {"a": 7.588, "b": 9.085, "c": 11.739, "alpha": 68.41, "beta": 71.15, "gamma": 75.84}, "sites": [["Cu", "1a", 0, 0, 0], ["C", "2i", 0.0231, 0.6748, 0.818], ["C", "2i", 0.0664, 0.7111, 0.9062], ["C", "2i", 0.0699, 0.2655, 0.6957], ["C", "2i", 0.0724, 0.7845, 0.3418], ["C", "2i", 0.0855, 0.0735, 0.1968], ["C", "2i", 0.1938, 0.9088, 0.2382], ["C", "2i", 0.3068, 0.8595, 0.1244], ["C", "2i", 0.368, 0.4025, 0.3029], ["C", "2i", 0.4009, 0.2328, 0.3812], ["C", "2i", 0.4059, 0.8291, 0.9391], ["C", "2i", 0.456, 0.7332, 0.5837], ["C", "2i", 0.4574, 0.2454, 0.0014], ["C", "2i", 0.4817, 0.5672, 0.6539], ["O", "2i", 0.1134, 0.2047, 0.7947], ["O", "2i", 0.1463, 0.3864, 0.6039], ["O", "2i", 0.2634, 0.479, 0.236], ["O", "2i", 0.3218, 0.1141, 0.4051], ["O", "2i", 0.3388, 0.8137, 0.513], ["O", "2i", 0.4123, 0.4475, 0.6716], ["N", "2i", 0.0022, 0.1298, 0.1035], ["N", "2i", 0.0724, 0.1882, 0.2467], ["N", "2i", 0.2562, 0.8945, 0.0187], ["N", "2i", 0.4797, 0.7768, 0.1146], ["H", "2i", 0.0061, 0.8273, 0.4112], ["H", "2i", 0.0523, 0.5763, 0.8039], ["H", "2i", 0.1165, 0.1774, 0.3087], ["H", "2i", 0.1319, 0.6407, 0.9644], ["H", "2i", 0.1563, 0.6894, 0.3741], ["H", "2i", 0.2246, 0.4086, 0.6251], ["H", "2i", 0.2851, 0.9194, 0.2767], ["H", "2i", 0.3427, 0.3011, 0.0329], ["H", "2i", 0.348, 0.9113, 0.4834], ["H", "2i", 0.4111, 0.8358, 0.8571], ["H", "2i", 0.4591, 0.2567, 0.8283]]}}, "values": {"formation_energy_eV_per_atom": -0.343, "energy_above_hull_meV_per_atom": 236, "cohesive_energy_eV_per_atom": 5.1, "band_gap_eV": 2.03, "gap_is_direct": false, "least_direct_gap_eV": 2.18, "density_g_per_cm3": 1.76, "volume_Å3_per_atom": 9.6, "magnetic_order": "ferromagnetic", "kind_of_order_is_decided_in_this_method": false, "net_moment_μB_per_formula_unit": 1.0, "covalent_groups_of_non_metals_per_formula_unit": {"C9H10N4O2": 2, "C4HO4": 2}, "dimensions_of_bonding": 0, "is_polar": false, "nearest_neighbours_Å": {"O–H": 1.01, "N–H": 1.02, "C–H": 1.08, "C–O": 1.22, "C–N": 1.33, "Cu–N": 1.98}, "neighbours": {"Cu": "4 N at 1.98 Å and 2 O at 2.48 Å", "C1, C2, C10 and C12": "1 H at 1.08 Å, 1 C at 1.37 Å and 1 N at 1.37 to 1.38 Å (C–C–N 106 to 109°)", "C3": "2 O at 1.22 and 1.32 Å (123° apart) and 1 C at 1.51 Å", "C4": "2 H at 1.09 and 1.10 Å (105° apart) and 2 C at 1.51 and 1.54 Å (C–C–C 117°)", "C5 and C7": "2 N at 1.33 to 1.35 Å (110° apart) and 1 C at 1.49 to 1.50 Å", "C6": "1 H at 1.09 Å and 3 C (1 at 1.49, 1 at 1.50 and 1 at 1.54 Å)", "C8, C9, C11 and C13": "1 O at 1.22 to 1.30 Å and 2 C at 1.43 to 1.51 Å", "O1": "1 C at 1.22 Å and 1 Cu at 2.48 Å (C–O–Cu 136°)", "O2 and O5": "1 H at 1.01 Å and 1 C at 1.30 to 1.32 Å", "O3, O4 and O6": "1 C at 1.22 to 1.26 Å", "N1 and N3": "2 C at 1.33 to 1.38 Å (107° apart) and 1 Cu at 1.98 Å", "N2 and N4": "1 H at 1.02 Å and 2 C at 1.34 to 1.37 Å (C–N–C 108 to 109°)", "H1, H2, H4, H5, H7, H8 and H10": "1 C at 1.08 to 1.10 Å", "H3 and H11": "1 N at 1.02 Å, facing 1 O at 1.84 to 1.88 Å (N–H···O 149 to 157°)", "H6 and H9": "1 O at 1.01 Å, facing 1 O at 1.53 to 1.60 Å (O–H···O 163 to 173°)"}, "lowest_mixture_of_other_formulas": [{"formula": "NH4HCO3", "space_group": "Pccn", "share_of_atoms": 0.507, "formation_energy_eV_per_atom": -0.965, "structure_is_from": "the Materials Project"}, {"formula": "C", "share_of_atoms": 0.315}, {"formula": "NH4CH2O2N", "space_group": "Ibam", "share_of_atoms": 0.12, "formation_energy_eV_per_atom": -0.731, "structure_is_from": "the Materials Project"}, {"formula": "N2", "space_group": "P4_2/mnm", "share_of_atoms": 0.043, "formation_energy_eV_per_atom": -0.047, "structure_is_from": "the Materials Project"}, {"formula": "Cu", "share_of_atoms": 0.015}], "energy_above_that_mixture_meV_per_atom": 236}, "measured": ["Measured at an unlisted temperature: a = 7.588 Å, b = 9.085 Å, c = 11.739 Å, α = 68.41°, β = 71.15° and γ = 75.84° (Akhriff et al., Crystal Growth & Design, 2006; COD 4504754). The relaxed volume is 6.0% smaller. In the measured cell, the relaxed fractional coordinates put every atom but H within 0.22 Å of its measured place, and every H within 0.38 Å. A measured place of H is often rough, above all where it was found with X-rays, which hardly see H and put it too near the atom that it is bonded to."], "notes_on_the_results": {"notes": ["DFT reaches this structure both by itself and after a learned potential has taken the relaxation's first steps. No distortion of lower symmetry was looked for, except any that an order of spins or orbitals brings, so the crystal may be unstable against one.", "Its volume ends 6% smaller than in the measured structure from which it began. The calculation leaves out thermal and zero-point expansion.", "The strongest bonds, judged by their lengths, form separate CuC₁₈O₄N₈H₂₀ and C₄HO₄ groups, and the shortest contact between those is O–H at 1.53 Å. That joins two of one kind of part, and not parts of different kinds. Between atoms other than H it is O–O at 2.52 Å.", "The magnetic order is undecided, since the lowest states are too close to rank with confidence. The spins lie 7.5 Å or more apart and hardly couple, so they would be paramagnetic at all but the lowest temperatures.", "The band gap runs from the top of the valence bands at the zone-boundary point k = (0, 0, 0.5) in the majority spin to the bottom of the conduction bands at the zone-boundary point k = (0, 0.5, 0.5) in the other. The least direct gap within one spin lies at the zone-boundary point k = (0.5, 0.5, 0.5). Here k is in the reciprocal axes of the conventional cell."]}, "run_times": {"relaxation_and_ground_state": ["The learned potential PET-MAD, first guess at the structure, which DFT may not use (69 atoms): 50 s on 4 vCPUs (AMD EPYC).", "r²SCAN+rVV10 single point, 16 runs: from 8 s (69 atoms, 12 k-points, light settings) to 23 s (69 atoms, 18 k-points, spin-polarised) on 16 vCPUs (AMD EPYC), summing to 4.2 min.", "r²SCAN+rVV10 relaxation, 6 runs (spin-polarised): from 36 s (69 atoms, 18 k-points, 2 steps) to 2.2 min (138 atoms, 36 k-points, 2 steps) on 16 vCPUs, summing to 7.2 min.", "r²SCAN+rVV10 single point with band energies, 3 runs (69 atoms, 72 k-points, spin-polarised): from 48 s (bands at 15 k-points) to 1.7 min (bands at 75 k-points) on 16 vCPUs (AMD EPYC), summing to 3.8 min.", "Together these used 4.1 vCPU-hours."]}}